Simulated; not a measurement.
{"formula": "La2Cu4Zn3Ga", "space_group": "P-4m2", "property": "orbital make-up of the electronic states", "method": {"name": "r²SCAN, with Löwdin's projections of the states", "program": "our DFT code", "known_error": "In our tests on 61 crystals, our DFT code and VASP agreed within 0.05 eV on a centre and 1 point on a share nine times in ten, but another choice of orbitals often changes a share by 10 to 60% of itself, and typically moves a centre by 0.1 eV, or by 0.3 for an early metal's d and 0.7 for a metal's p."}, "notes": ["Our DFT code projects the states on free atoms' orbitals, made orthogonal by Löwdin's method, and our own script averages over energy, so counts and shares are approximate.", "A shell's centre is the mean energy of the middle 80% of its filled states, over all its element's atoms, and its marks are the means around their 10% and 90% points. Its count includes its share of the bonds, so a formally empty shell has one too.", "In our tests against measurement (in arXiv:1505.05245 and arXiv:2007.11150), r²SCAN put the d states of Zn and Cd 1.6 to 3.2 eV too high.", "Energies are from the Fermi level, and states are counted down to −12 eV, or −17 for La 5d, Zn 3d, Ga 4s and Ga 4p. A shell may have gaps between its marks, so its centre is a mean and needn't be a level. Weight in a distant band can pull a mark far out, and the centre too.", "Densities of states are of both spins, and are converged to about 5%, except beside narrow peaks and in dips. Those at the Fermi level are averaged over about 0.1 eV, so beside a steep edge they take in its tail.", "The rest of the states lies in shells that aren't named, such as most elements' outer s, or in no orbital, as between the atoms. Most metals' empty p shells aren't projected on, so their neighbours' counts and shares take in part of that weight.", "The d shell of La is wide enough to take in part of the neighbours' states, so its weight in the filled states and at the Fermi level can be too high.", "The f shell of La is empty in the free atom, so its count is mixed in from other states, and its weight in the filled states and at the Fermi level depends much on the projection."], "structure": {"cell": {"a": 4.376, "c": 9.489}, "sites": [["La", "2g", 0, 0.5, 0.2448], ["Cu", "1a", 0, 0, 0], ["Cu", "1b", 0.5, 0.5, 0], ["Cu", "2g", 0, 0.5, 0.6258], ["Zn", "1c", 0.5, 0.5, 0.5], ["Zn", "2g", 0, 0.5, 0.8825], ["Ga", "1d", 0, 0, 0.5]], "relaxed_in": "r²SCAN", "starting_structure": "a calculated one from the Alexandria database"}, "values": {"filled_shells": {"La 5d": {"electrons_per_atom": 2.5, "centre_eV": -2.27, "lower_mark_eV": -6.0, "upper_mark_eV": -0.2}, "La 4f": {"electrons_per_atom": 0.2, "centre_eV": -1.71, "lower_mark_eV": -4.6, "upper_mark_eV": -0.2}, "Cu 3d": {"electrons_per_atom": 9.7, "centre_eV": -3.2, "lower_mark_eV": -3.9, "upper_mark_eV": -2.6}, "Zn 3d": {"electrons_per_atom": 10.0, "centre_eV": -7.39, "lower_mark_eV": -7.5, "upper_mark_eV": -7.2}, "Ga 4s": {"electrons_per_atom": 1.3, "centre_eV": -6.29, "lower_mark_eV": -8.3, "upper_mark_eV": -2.0}, "Ga 4p": {"electrons_per_atom": 2.7, "centre_eV": -2.43, "lower_mark_eV": -5.8, "upper_mark_eV": -0.4}}, "states_at_the_fermi_level_per_eV_per_atom": 0.59, "mean_states_per_eV_per_atom_in_ranges_from_the_fermi_level": {"−1.5 to 0 eV": 0.47, "−0.3 to 0 eV": 0.58, "0 to 0.3 eV": 0.68, "0 to 1.5 eV": 0.51}, "shares_at_the_fermi_level_percent": {"La 5d": 44, "Ga 4p": 10, "Cu 3d": 7, "La 4f": 3, "Ga 4s": 1, "Zn 3d": 1, "the rest": 35}, "states_at_the_fermi_level_per_eV_per_atom_of_its_element": {"La 5d": 1.29, "La 4f": 0.092, "Cu 3d": 0.1, "Zn 3d": 0.01, "Ga 4s": 0.042, "Ga 4p": 0.56}}, "ground_state": {"method": "r²SCAN", "program": "our DFT code", "energy_above_hull_meV_per_atom": 53, "magnetic_order": "none"}, "notes_on_the_results": {"notes": ["Within 1.5 eV of the Fermi level the density of states, per eV and atom and averaged over about 0.1 eV, is highest (0.73) at +0.20 eV. It stays above half of that from −1.23 to +1.48 eV. Within 1.5 eV of the Fermi level it is lowest (0.34) at the upper end of that range."]}, "run_times": {"this_property": ["Our DFT code, r²SCAN single point with density of states (10 atoms, 256 k-points, 1,575-point k-mesh for the density of states): 29 s on 16 vCPUs (AMD EPYC)."]}}